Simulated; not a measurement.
{"formula": "Ag5AuTe6", "space_group": "P-1", "property": "plasma frequency and Fermi velocity", "method": {"name": "r²SCAN+rVV10", "program": "The DFT code and BoltzTraP2 26.3.1", "known_error": "In our tests on 28 metals, its plasma frequencies missed the measured ones by 13% in the median and were mostly too high, most of all in the magnets Fe and FeSn, at 1.7 and 2.6 times the measured."}, "notes": ["BoltzTraP2 interpolated the bands from 2908 irreducible k-points. The sums over the Fermi surface are at 300 K, without spin–orbit coupling. The plasma frequency is Drude's, unscreened. All electrons are taken to have one mean free path λ, which isn't calculated. Correlations that make electrons heavier are left out."], "structure": {"cell": {"a": 7.56, "b": 6.881, "c": 7.021, "alpha": 70.91, "beta": 64.8, "gamma": 81.5}, "sites": [["Ag", "1a", 0, 0, 0], ["Ag", "2i", 0.3341, 0.4957, 0.8324], ["Ag", "2i", 0.3233, 0.0002, 0.3311], ["Au", "1g", 0, 0.5, 0.5], ["Te", "2i", 0.0651, 0.7419, 0.7005], ["Te", "2i", 0.2623, 0.2479, 0.6221], ["Te", "2i", 0.4013, 0.7566, 1.0328]], "relaxed_in": "r²SCAN+rVV10", "starting_structure": "a calculated one from the Alexandria database"}, "values": {"plasma_frequency_eV": 3.51, "rms_fermi_velocity_1e5_m_per_s": 6.13, "resistivity_times_mean_free_path_1e-16_ohm_m2": 26.2, "lowest_plasma_frequency_eV": 2.1, "highest_plasma_frequency_eV": 5.12, "resistivity_times_mean_free_path_along_best_axis_1e-16_ohm_m2": 13.1, "resistivity_times_mean_free_path_along_worst_axis_1e-16_ohm_m2": 64.2}, "ground_state": {"method": "r²SCAN+rVV10", "program": "dft", "energy_above_hull_meV_per_atom": 45, "magnetic_order": "none"}, "notes_on_the_results": {"notes": ["The plasma frequency is 5.12 eV at 3° from [011], 2.51 at 16° from [01−1] and 2.10 at 16° from the normal to the bc plane, with a root mean square of 3.51. On their own k-mesh, these sums have 0.33 states per eV and atom at the Fermi level.", "The resistivity times λ is 13.1 × 10⁻¹⁶ Ω m² at 3° from [011], 44.7 at 11° from [01−1] and 64.2 at 11° from the normal to the bc plane, with a harmonic mean of 26.2."]}, "run_times": {"this_property": ["r²SCAN+rVV10 single point with band energies, 10 runs (12 atoms, 150 k-points): from 15 s (bands at 141 k-points) to 1.7 min (bands at 970 k-points) on 16 vCPUs, summing to 7.9 min.", "BoltzTraP2, band interpolation and Boltzmann transport, 4 runs (12 atoms, 6 bands): from 3 s (141 irreducible k-points) to 35 s (2,908 irreducible k-points) on 4 vCPUs (Intel Xeon), summing to 46 s.", "Together these used 2.2 vCPU-hours."]}}